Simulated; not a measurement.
{"formula": "In3Ga", "space_group": "P4/mmm", "property": "electric field gradients and quadrupole couplings", "method": {"name": "r²SCAN", "program": "dft", "known_error": "In our tests on 74 crystals, 83 quadrupole couplings of various elements lay typically 10% from the measured ones, and within 25% four times in five, though small ones can be far off."}, "notes": ["Spin–orbit coupling is left out, which can move the gradients at and beside In. In our tests it moved some heavy elements' by next to nothing, and Bi's in Bi₂Se₃ by over half."], "caution": "Some of these results are doubtful; see the notes after them.", "structure": {"cell": {"a": 3.191, "c": 9.528}, "sites": [["In", "1a", 0, 0, 0], ["In", "2h", 0.5, 0.5, 0.2699], ["Ga", "1b", 0, 0, 0.5]], "relaxed_in": "r²SCAN", "starting_structure": "a guess, made by putting other elements into another crystal's structure, and relaxing or resizing it with learned potentials"}, "values": {"sites": null}, "ground_state": {"method": "r²SCAN", "program": "dft", "energy_above_hull_meV_per_atom": 57, "magnetic_order": "none"}, "notes_on_the_results": {"notes": ["The gradients are for atoms at rest. Vzz is the tensor's principal value of largest size, in 10²¹ V/m², and η its asymmetry. C_Q is the size of eQVzz/h, for ⁶⁹Ga, which has spin 3/2 and Q = +171 mb (Stone, IAEA, INDC(NDS)-0833, 2021). A site's number counts its element's sites in the structure's order. None is given as a value, since a gradient at Ga didn't settle.", "The gradient at Ga didn't settle, since its Vzz of about −0.30 changes by 0.09 on a coarser mesh of k-points.", "Vzz at other sites: In1 +3.53, In2 +2.71.", "At another element's site that isn't called unsure, a coarser mesh of k-points may change the gradient by up to a quarter, or by 0.04 × 10²¹ V/m² where it is small.", "The remaining notes are on the crystal's structure and ground state.", "Started from a learned potential's guess instead, DFT relaxes the crystal into another form, with space group P4/mmm and 24.19 Å³ per atom, which is 4 meV per atom lower."]}, "run_times": {"this_property": ["r²SCAN single point with electric field gradients (4 atoms, 10,000 k-points): 15 s on 16 vCPUs (AMD EPYC).", "r²SCAN single point with electric field gradients (4 atoms, 3,888 k-points): 28 s on 4 vCPUs (AMD EPYC).", "Together these used 5.9 vCPU-minutes."]}}